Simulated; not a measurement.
{"formula": "HgP2", "space_group": "P6_3/mmc", "property": "infrared spectrum", "method": {"name": "r²SCAN+rVV10, from the harmonic vibrations at Γ and the Born charges, with the response to a field in r²SCAN", "program": "dft", "known_error": "In our tests of r²SCAN on 200 measured infrared and Raman lines of 41 crystals, half of the frequencies were within 1.6% and nine in ten within 7%, soft ones worst, but no intensity was compared with a measurement."}, "notes": ["Only a few kinds of bond are examined in naming a mode's motion, so it may also stretch others.", "The lines are at their harmonic, transverse frequencies. Stability away from Γ wasn't calculated. Intensities are areas, averaged over directions and for a mole of the formula as it's written. A relative one has the largest as 100, and is null where symmetry forbids the line. Brackets give the direction of the field that is absorbed. Only the main shares of the kinetic energy are given.", "The values leave out spin–orbit coupling."], "caution": "Some of these results are doubtful; see the notes after them.", "structure": {"cell": {"a": 3.264, "c": 14.633}, "sites": [["Hg", "2b", 0, 0, 0.25], ["P", "4f", "1/3", "2/3", 0.042]], "relaxed_in": "r²SCAN+rVV10", "starting_structure": "a calculated one from the Alexandria database"}, "values": {"infrared_active_lines": 2, "strongest_line_cm-1": 57, "its_intensity_km_per_mol": 3.93, "total_intensity_km_per_mol": 5.95, "highest_polar_longitudinal_frequency_cm-1": 59, "lines": [{"frequency_cm-1": 15, "symmetry": "E2g", "relative_intensity": null, "raman_active": true, "kinetic_energy": "Hg 100%"}, {"frequency_cm-1": 24, "symmetry": "E2u", "relative_intensity": null, "raman_active": false, "kinetic_energy": "P 100%"}, {"frequency_cm-1": 29, "symmetry": "E1u (⊥ c)", "relative_intensity": 52, "raman_active": false, "kinetic_energy": "P 76%, Hg 24%"}, {"frequency_cm-1": 29, "symmetry": "B1g", "relative_intensity": null, "raman_active": false, "kinetic_energy": "Hg 100%"}, {"frequency_cm-1": 57, "symmetry": "A2u (∥ c)", "relative_intensity": 100, "raman_active": false, "kinetic_energy": "P 76%, Hg 24%"}, {"frequency_cm-1": 69, "symmetry": "B2u", "relative_intensity": null, "raman_active": false, "kinetic_energy": "P 100%"}, {"frequency_cm-1": 434, "symmetry": "E1g", "relative_intensity": null, "raman_active": true, "kinetic_energy": "P 100%", "motion": "stretches P–P"}, {"frequency_cm-1": 435, "symmetry": "E2g", "relative_intensity": null, "raman_active": true, "kinetic_energy": "P 100%", "motion": "stretches P–P"}, {"frequency_cm-1": 538, "symmetry": "B1g", "relative_intensity": null, "raman_active": false, "kinetic_energy": "P 100%", "motion": "stretches P–P"}, {"frequency_cm-1": 538, "symmetry": "A1g", "relative_intensity": null, "raman_active": true, "kinetic_energy": "P 100%", "motion": "stretches P–P"}]}, "ground_state": {"method": "r²SCAN+rVV10", "program": "dft", "energy_above_hull_meV_per_atom": 38, "magnetic_order": "none"}, "notes_on_the_results": {"notes": ["By symmetry, the optical modes are A1g + E1g + 2E2g, seen in Raman spectra alone; A2u + E1u, seen in infrared spectra alone; and 2B1g + B2u + E2u, seen in neither.", "The Born charges, as means over directions and each element's atoms, are 0.00 for Hg and 0.00 for P. A line's dipole needn't follow from the mean Born charges, since their principal values run from −0.44 to 0.22 for Hg.", "The lowest vibration at Γ, at 15 cm⁻¹, is too near zero to tell whether the crystal would distort.", "The remaining notes are on the crystal's structure and ground state.", "Another structure of this formula, one built by analogy with a form of CdP₂, in space group Pna2_1, lies 34 meV per atom below the crystal.", "In r²SCAN+rVV10, a gap as narrow as this crystal's is often half the real one, or less."]}, "run_times": {"this_property": ["r²SCAN+rVV10 finite-difference Γ-point phonons with their ground state (6 atoms, 432 k-points): 30 s on 16 vCPUs (AMD EPYC).", "r²SCAN DFPT permittivity and Born charges with their ground state (6 atoms, 432 k-points, further k-points of its own for the field's response): 67 s on 16 vCPUs (AMD EPYC).", "Together these used 26 vCPU-minutes."]}}